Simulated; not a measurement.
{"formula": "GaC4N2H4Cl3", "space_group": "C2/c", "property": "Bader charges", "method": {"name": "r²SCAN+rVV10, with Bader's analysis of the density", "program": "our DFT code", "known_error": "In our tests on over 100 crystals, our DFT code's and VASP's mean charges of an element differed by 0.01 e in the median, and by about 0.3 e at most, in perchlorates, where our DFT code's match a calculation with all the electrons."}, "notes": ["A Bader charge is not an oxidation state: in a salt it's usually smaller, and in an alloy it also counts how the atoms share the space.", "Our own script averages the atoms' charges, and gives any maximum of the density on a bond between two like atoms of a non-metal or metalloid to those atoms.", "The remaining notes are on the crystal's structure and ground state.", "The gap in r²SCAN+rVV10 is typically 20 to 30% too narrow, by our tests."], "structure": {"cell": {"a": 10.996, "b": 6.298, "c": 11.473, "beta": 101.4}, "sites": [["Ga", "4e", 0, 0.2205, 0.25], ["C", "8f", 0.1699, 0.0883, 0.4858], ["C", "8f", 0.2367, 0.3966, 0.4139], ["N", "8f", 0.1572, 0.2345, 0.4002], ["H", "8f", 0.1062, 0.0445, 0.9737], ["H", "8f", 0.2259, 0.4844, 0.8446], ["Cl", "4e", 0, 0.8728, 0.25], ["Cl", "8f", 0.1098, 0.3799, 0.135]], "relaxed_in": "r²SCAN+rVV10", "starting_structure": "a measured one from the Crystallography Open Database"}, "values": {"mean_charges_e": {"Ga": 1.71, "C": 0.57, "N": -1.34, "H": 0.14, "Cl": -0.62}, "mean_basin_volumes_Å3": {"Ga": 9.6, "C": 9.7, "N": 12.8, "H": 5.7, "Cl": 32.7}}, "ground_state": {"method": "r²SCAN+rVV10", "program": "our DFT code", "energy_above_hull_meV_per_atom": 205, "magnetic_order": "none"}, "run_times": {"this_property": ["Our DFT code, r²SCAN+rVV10 single point with Bader charges (28 atoms, 108 k-points): 20 s on 16 vCPUs (AMD EPYC)."]}}